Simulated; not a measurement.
{"formula": "CsGdNiO3", "space_group": "Cmcm", "property": "magnetic ground state among collinear orders", "method": {"name": "r²SCAN+U (U = 2.4 eV on Ni)", "program": "dft", "known_error": "On oxides and halides with a U in our tests, it told rightly whether a magnet has a net moment or is an antiferromagnet in 158 of 184, missed measured ordered moments by 0.3 μB on average, and gave an order to 10 of 11 that really have none. Its competing phases and elements may have used any of our builds. Put on one zero, their energies agreed within 0.13 meV per atom in nine of ten, but about one magnetic run in fifty ended in another state."}, "notes": ["The moments are spins alone, and a site's is that within a sphere whose radius is about 0.4 of its atom's shortest bond.", "A label such as O2 counts that element's sites, in the structure's order.", "In our tests on oxides, the gap in r²SCAN with a U missed measured ones by 0.5 eV on average, and was about as often too wide as too narrow."], "caution": "Some of these results are doubtful; see the notes after them.", "values": {"magnetic_order": "antiferromagnetic", "kind_of_order_is_decided_in_this_method": true, "net_moment_μB_per_formula_unit": 0.0, "site_moments_μB": {"Gd": [6.85, -6.85], "Ni": [1.58, -1.58], "O2": [0.05, -0.05]}, "list_of_orders": [{"order": "the ground state's order (spins opposed in all of the Ni–Ni pairs at 3.56 Å, all at 4.90 Å, half at 6.91 Å, all of the Gd–Gd pairs at 4.66 Å, half of the Gd–Ni pairs at 3.03 Å and half at 6.35 Å)", "energy_meV_per_magnetic_atom": -20}, {"order": "spins opposed in all of the Ni–Ni pairs at 3.56 Å, none at 4.90 Å, half at 6.91 Å, all of the Gd–Gd pairs at 4.66 Å, half of the Gd–Ni pairs at 3.03 Å and half at 6.35 Å", "energy_meV_per_magnetic_atom": -19.7}, {"order": "spins opposed in all of the Ni–Ni pairs at 3.56 Å, all at 4.90 Å, half at 6.91 Å, none of the Gd–Gd pairs at 4.66 Å, half of the Gd–Ni pairs at 3.03 Å and none at 6.35 Å", "energy_meV_per_magnetic_atom": -19.7}, {"order": "Gd opposed to Ni (spins opposed in none of the Ni–Ni pairs at 3.56 Å, none at 4.90 Å, none at 6.91 Å, none of the Gd–Gd pairs at 4.66 Å, all of the Gd–Ni pairs at 3.03 Å and all at 6.35 Å)", "energy_meV_per_magnetic_atom": -17.2}, {"order": "parallel spins", "energy_meV_per_magnetic_atom": 0}]}, "structure": {"cell": {"a": 3.566, "b": 13.34, "c": 9.311}, "sites": [["Cs", "4c", 0, 0.2798, 0.25], ["Gd", "4a", 0, 0, 0], ["Ni", "4c", 0, 0.5568, 0.25], ["O", "4c", 0, 0.9775, 0.25], ["O", "8f", 0, 0.3958, 0.5551]], "relaxed_in": "r²SCAN+U (U = 2.4 eV on Ni)", "starting_structure": "a calculated one from the Open Quantum Materials Database"}, "ground_state": {"method": "r²SCAN+U", "program": "dft", "energy_above_hull_meV_per_atom": 97}, "notes_on_the_results": {"notes": ["By their coarse meshes of k-points, the list's energies can be several meV off.", "Ni spins are opposed in all of the Ni–Ni pairs at 3.57 Å and in all at 4.90 Å. Gd spins are opposed in all of the Gd–Gd pairs at 3.57 Å and in all at 4.66 Å. The spins form alternating (112) layers, 2.8 Å apart.", "This is the lowest state found from 13 collinear starts. The list's distances and energies, per Gd or Ni atom, are from rougher runs with fewer k-points, on the structure relaxed from parallel spins. With the two compared states relaxed and with the full k-points, this state lies 21 meV per Gd or Ni atom below parallel spins. In rougher runs, whose k-points may differ, another magnetic order lies only 2.8 meV per Gd or Ni atom above the one that is given, and has a gap in r²SCAN+U that is about 0.6 eV narrower. The list leaves out further states, from −19.7 up.", "The electrons with a U may settle in several states, and this is the lowest that a search found in this cell."]}}